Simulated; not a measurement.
{"formula": "MnC2O4·2H2O", "space_group": "C2/c", "property": "orbital make-up of the electronic states", "method": {"name": "r²SCAN+U+rVV10 (U = 1.7 eV on Mn), with Löwdin's projections of the states", "program": "our DFT code", "known_error": "In our tests on eleven compounds of Cr to Ni, VASP's U, which acts on other orbitals than our DFT code's, gave the d states 1 to 9 points more of the valence edge, in one made the lowest empty state another band's, and moved the d states' centre up by up to 0.4 eV and the anion's p down by up to 0.6 in the five where those were compared, while another choice of orbitals often changes a share by 10 to 60% of itself."}, "notes": ["Our DFT code projects the states on free atoms' orbitals, made orthogonal by Löwdin's method, and our own script averages over energy, so counts and shares are approximate.", "A shell's centre is the mean energy of the middle 80% of its filled states, over all its element's atoms, and its marks are the means around their 10% and 90% points. Its count includes its share of the bonds, so a formally empty shell has one too.", "Energies are from the valence-band top, and states are counted down to −12 eV. A shell may have gaps between its marks, so its centre is a mean and needn't be a level. Weight in a distant band can pull a mark far out, and the centre too.", "The U lowers the filled states of the shell that it acts on and raises the empty ones, so these figures depend on its size.", "The shares of the highest filled and the lowest empty state are means over any states that are degenerate with them. Those within 0.3 eV can differ, since a flatter band nearby can outweigh that state.", "The rest of the states lies in shells that aren't named, such as most elements' outer s, or in no orbital, as between the atoms. Most metals' empty p shells aren't projected on, so their neighbours' counts and shares take in part of that weight.", "The remaining notes are on the crystal's structure and ground state.", "In our tests on oxides of divalent Mn or Ni, the gap in r²SCAN with a U was mostly too narrow, by up to 1.8 eV.", "r²SCAN+U+rVV10 can choose the wrong magnetic order, or give one to a crystal that really has none."], "caution": "Some of these results are doubtful; see the notes after them.", "values": {"filled_shells": {"Mn 3d": {"electrons_per_atom": 5.2, "centre_eV": -2.06, "lower_mark_eV": -4.7, "upper_mark_eV": -0.1}, "H 1s": {"electrons_per_atom": 0.4, "centre_eV": -8.18, "lower_mark_eV": -9.2, "upper_mark_eV": -5.0}, "C 2p": {"electrons_per_atom": 1.9, "centre_eV": -7.55, "lower_mark_eV": -11.9, "upper_mark_eV": -3.8}, "O 2p": {"electrons_per_atom": 4.8, "centre_eV": -4.79, "lower_mark_eV": -8.6, "upper_mark_eV": -2.0}}, "shares_within_0.3_eV_of_the_valence_band_top_percent": {"Mn 3d": 56, "O 2p": 39, "C 2p": 1, "the rest": 4}, "shares_within_0.3_eV_of_the_conduction_band_bottom_percent": {"O 2p": 47, "C 2p": 46, "Mn 3d": 1, "the rest": 5}, "shares_of_the_highest_filled_state_percent": {"Mn 3d": 55, "O 2p": 41, "the rest": 4}, "shares_of_the_lowest_empty_state_percent": {"O 2p": 46, "C 2p": 45, "H 1s": 1, "the rest": 7}}, "structure": {"cell": {"a": 11.062, "b": 5.664, "c": 9.366, "beta": 124.23}, "sites": [["Mn", "4e", 0, 0.0549, 0.25], ["H", "8f", 0.1774, 0.1636, 0.1474], ["H", "8f", 0.2236, 0.3822, 0.6508], ["C", "8f", 0.0513, 0.444, 0.8503], ["O", "8f", 0.0884, 0.3589, 0.4245], ["O", "8f", 0.0892, 0.2464, 0.9229], ["O", "8f", 0.1929, 0.0577, 0.2388]], "relaxed_in": "r²SCAN+U+rVV10 (U = 1.7 eV on Mn)", "starting_structure": "a measured one from the Crystallography Open Database"}, "ground_state": {"method": "r²SCAN+U+rVV10", "program": "our DFT code", "energy_above_hull_meV_per_atom": 49, "magnetic_order": "antiferromagnetic"}, "notes_on_the_results": {"notes": ["What a shell has below the lowest energy that is counted, as in the 2s bands of N, O and F, is left out, so its count can be short. That limit may run through a band here, so the marks and centres of C 2p may depend on it.", "The remaining notes are on the crystal's structure and ground state.", "Its volume ends 7% smaller than in the measured structure from which it began. The calculation leaves out thermal and zero-point expansion."]}, "run_times": {"this_property": ["Our DFT code, r²SCAN+U+rVV10 single point with density of states (52 atoms, 48 k-points, 378-point k-mesh for the density of states, spin-polarised): 3.5 min on 16 vCPUs (AMD EPYC)."]}}